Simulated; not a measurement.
{"material": "amorphous Sb₅₀As₁₇Se₂₄S₉", "nominal_atomic_percent": {"As": 17.0, "S": 9.0, "Sb": 50.0, "Se": 24.0}, "how_its_cells_were_made": "A learned potential (a NEP) cooled 6 melts of about 100 atoms (starting temperature 1200 K) at 0.7 K/ps, under 0.3 GPa, and another, PET-MAD, annealed them. VASP, in r²SCAN+rVV10 without spin, then relaxed each glass's atoms and volume at 0 K. The melts were cooled under a load, which was chosen to bring six trial glasses near their measured densities. So fast a quench leaves more disorder than a real glass has, and the composition may really crystallise or unmix.", "cell": "Number 6 of 6. One cell's values scatter about the glass's.", "atoms_in_the_cell": {"As": 17, "S": 9, "Sb": 51, "Se": 24}, "structure": {"method": "A learned potential's quench, last relaxed in r²SCAN+rVV10 by our DFT code.", "cubic_cell_side_angstrom": 14.311, "positions_angstrom": {"As": [[3.91, 9.53, 12.77], [12.39, 11.51, 5.86], [12.1, 9.69, 7.55], [1.18, 8.47, 1.72], [6.9, 8.8, 12.92], [6.53, 11.26, 1.38], [1.6, 10.35, 12.74], [8.76, 3.93, 2.47], [9.3, 9.36, 13.03], [13.88, 6.73, 10.46], [5.82, 5.0, 11.34], [1.51, 11.91, 0.39], [0.22, 10.88, 4.86], [1.0, 8.26, 8.98], [5.64, 8.96, 6.78], [7.01, 9.43, 4.81], [12.32, 8.5, 11.23]], "S": [[6.54, 12.11, 11.98], [13.86, 5.37, 0.06], [9.14, 12.27, 4.05], [11.16, 5.19, 5.22], [8.22, 0.33, 9.99], [7.25, 12.78, 6.8], [14.0, 5.82, 3.6], [1.69, 3.15, 4.24], [11.07, 3.19, 13.7]], "Sb": [[3.4, 6.02, 10.63], [3.34, 3.63, 7.83], [2.2, 12.28, 10.97], [12.19, 5.13, 12.4], [11.35, 7.22, 0.76], [12.4, 5.84, 8.32], [0.26, 7.66, 13.64], [10.43, 7.65, 9.42], [10.9, 1.64, 11.7], [5.47, 12.25, 8.39], [0.72, 13.25, 3.64], [13.32, 13.09, 7.74], [2.23, 4.32, 0.54], [8.57, 7.27, 4.57], [13.19, 8.09, 3.06], [6.59, 2.46, 7.68], [6.91, 8.16, 10.37], [0.54, 1.59, 9.2], [8.94, 11.63, 11.58], [2.15, 6.22, 2.83], [5.06, 5.16, 4.88], [9.02, 10.73, 6.03], [4.66, 2.32, 5.6], [8.87, 3.18, 10.23], [11.33, 4.81, 2.75], [8.91, 0.44, 7.54], [8.84, 4.65, 14.22], [3.44, 13.17, 6.47], [9.49, 1.35, 2.48], [1.81, 10.82, 7.03], [4.91, 3.48, 1.34], [13.3, 12.01, 13.69], [9.21, 3.79, 5.94], [9.2, 10.58, 1.12], [6.21, 6.3, 13.68], [3.35, 8.93, 5.38], [13.65, 2.99, 5.01], [13.7, 10.27, 9.69], [4.1, 8.82, 10.16], [12.26, 13.35, 2.7], [5.71, 0.59, 9.7], [6.68, 13.4, 14.09], [5.2, 2.83, 12.81], [13.82, 7.84, 6.75], [5.99, 6.29, 7.44], [3.09, 13.69, 13.41], [0.94, 1.3, 12.91], [6.74, 12.63, 3.73], [1.41, 1.95, 2.11], [3.17, 6.94, 13.35], [4.08, 9.93, 1.55]], "Se": [[8.56, 6.52, 7.24], [11.14, 13.42, 8.94], [10.32, 1.55, 4.97], [0.71, 3.74, 7.73], [10.62, 8.78, 4.92], [2.87, 0.37, 8.54], [12.77, 0.06, 0.32], [9.27, 13.21, 14.25], [12.79, 2.57, 2.51], [14.27, 13.64, 11.37], [12.31, 10.94, 1.68], [8.02, 10.33, 9.45], [12.87, 3.05, 10.79], [4.82, 7.65, 2.38], [9.63, 5.7, 11.11], [10.5, 2.91, 8.07], [8.97, 7.76, 1.72], [0.04, 0.45, 5.73], [2.27, 2.47, 10.98], [3.64, 11.05, 3.91], [7.01, 0.83, 2.96], [2.98, 5.82, 6.36], [3.89, 1.1, 1.87], [7.76, 2.43, 13.14]]}}, "density": {"method": "The volume that VASP's r²SCAN+rVV10 gave after the learned potential's quench.", "known_error": "It was about 4% under the measured density in 32 chalcogenide glasses and films.", "g_per_cm3": 5.48}, "thermal_conductivity": {"method": "Calculated by the harmonic theory of Allen and Feldman, in r²SCAN+rVV10 without spin, by our plane-wave PAW DFT code. That relaxed the cell's atoms again at its volume, to 0.003 eV/Å, and found its force constants by perturbation theory, at 300 eV and Γ. They were interpolated to 4×4×4 wavevectors. The long-ranged forces of the Born charges are left out in this cell, where the filled and empty levels at that k-point, which may be a defect's, lie within 0.5 eV, and the levels there are smeared by 0.05 eV. A mode's diffusivity sums its couplings to the others by the heat flux, and we gave that sum's delta function a Gaussian's standard deviation of 0.36 meV, which is four spacings of the lower half of the modes. The modes have Bose–Einstein statistics, and the structure is frozen at every temperature. Anharmonicity, the long free paths of sound waves, any electrons' heat and a film's interfaces are left out.", "known_error": "It usually reads low, and it failed its check on changes. For about 35 chalcogenide glasses and films at room temperature, it gave a median of about 0.75 of the measured value, and 0.6 to 1.15 for eight in ten. Most bulk selenides read about 0.7, as did Ge₂Sb₂Te₅, the best-measured film, while one laboratory's films and two Te-rich glasses mostly read high. It followed the changes among bulk Ge–Ga–Se glasses, but among like tellurides it did worse than assuming none. Other temperatures are unchecked, and many such glasses soften or crystallise below 600 K.", "cautions": ["Some of these results are doubtful; see the notes after them."], "at_300_k_w_per_m_k": 0.173, "along_x_y_and_z_at_300_k_w_per_m_k": [0.203, 0.166, 0.148], "by_temperature_w_per_m_k": {"100 K": 0.158, "150 K": 0.167, "200 K": 0.17, "250 K": 0.172, "300 K": 0.173, "400 K": 0.174, "500 K": 0.174, "600 K": 0.174}, "notes_on_the_results": {"cautions": ["In this cell, some interpolated modes away from Γ are imaginary, and are left out.", "In this cell, halving or doubling the Gaussian changes the value at 300 K by 13%.", "In this cell, halving or doubling the Gaussian changes the value at 100 K by 15%."]}}, "run_times": ["r²SCAN+rVV10 relaxation, perturbation theory and Allen–Feldman sums in our DFT code (101 atoms): 913 s on 16 vCPUs (AMD EPYC)."]}